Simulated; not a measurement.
{"formula": "CeYP2", "space_group": "R-3m", "property": "orbital make-up of the electronic states", "method": {"name": "r²SCAN, with Löwdin's projections of the states", "program": "our DFT code", "known_error": "In our tests on 61 crystals, our DFT code and VASP agreed within 0.05 eV on a centre and 1 point on a share nine times in ten, but another choice of orbitals often changes a share by 10 to 60% of itself, and typically moves a centre by 0.1 eV, or by 0.3 for an early metal's d and 0.7 for a metal's p."}, "notes": ["Our DFT code projects the states on free atoms' orbitals, made orthogonal by Löwdin's method, and our own script averages over energy, so counts and shares are approximate.", "A shell's centre is the mean energy of the middle 80% of its filled states, over all its element's atoms, and its marks are the means around their 10% and 90% points. Its count includes its share of the bonds, so a formally empty shell has one too.", "Energies are from the Fermi level, and states are counted down to −12 eV, or −17 for Ce 5d, Y 4d and P 3p. A shell may have gaps between its marks, so its centre is a mean and needn't be a level. Weight in a distant band can pull a mark far out, and the centre too.", "Densities of states are of both spins, and are converged to about 5%, except beside narrow peaks and in dips. Those at the Fermi level are averaged over about 0.1 eV, so beside a steep edge they take in its tail.", "The rest of the states lies in shells that aren't named, such as most elements' outer s, or in no orbital, as between the atoms. Most metals' empty p shells aren't projected on, so their neighbours' counts and shares take in part of that weight.", "The d shells of Ce and Y are wide enough to take in part of the neighbours' states, so their weight in the filled states and at the Fermi level can be too high.", "These states are calculated without spin–orbit coupling, which would split Ce 4f.", "The remaining notes are on the crystal's structure and ground state.", "r²SCAN leaves the 4f electron of trivalent Ce at the Fermi level, which can make an insulator a metal. A partly filled 4f shell has several states in r²SCAN, and a calculation can end in one that is up to 0.1 eV per atom above the lowest.", "r²SCAN can give a metal moments that are too large, or that the real one lacks, and can choose the wrong order."], "caution": "The crystal's structure or ground state is in some doubt; see the notes after the results.", "values": {"filled_shells": {"Ce 5d": {"electrons_per_atom": 2.1, "centre_eV": null, "lower_mark_eV": null, "upper_mark_eV": -1.4}, "Ce 4f": {"electrons_per_atom": 1.1, "centre_eV": -0.37, "lower_mark_eV": -2.0, "upper_mark_eV": 0.0}, "Y 4d": {"electrons_per_atom": 1.9, "centre_eV": null, "lower_mark_eV": null, "upper_mark_eV": -1.4}, "P 3p": {"electrons_per_atom": 3.9, "centre_eV": -2.33, "lower_mark_eV": -3.5, "upper_mark_eV": -1.4}}, "states_at_the_fermi_level_per_eV_per_atom": 0.78, "mean_states_per_eV_per_atom_in_ranges_from_the_fermi_level": {"−1.5 to 0 eV": 0.38, "−0.3 to 0 eV": 0.79, "0 to 0.3 eV": 0.29, "0 to 1.5 eV": 1.37}, "shares_at_the_fermi_level_percent": {"Ce 4f": 88, "Ce 5d": 5, "Y 4d": 4, "P 3p": 2, "the rest": 1}, "states_at_the_fermi_level_per_eV_per_atom_of_its_element": {"Ce 5d": 0.14, "Ce 4f": 2.74, "Y 4d": 0.13, "P 3p": 0.034}}, "structure": {"cell": {"a": 4.1, "c": 20.07}, "sites": [["Ce", "3a", 0, 0, 0], ["Y", "3b", 0, 0, 0.5], ["P", "6c", 0, 0, 0.2475]], "relaxed_in": "r²SCAN", "starting_structure": "a calculated one from the Alexandria database"}, "ground_state": {"method": "r²SCAN", "program": "our DFT code", "energy_above_hull_meV_per_atom": 1, "magnetic_order": "ferromagnetic", "kind_of_order_is_decided_in_this_method": false}, "notes_on_the_results": {"notes": ["Part of Ce 5d lies far down, among the s bands, which pull its lower mark down to −9.0 eV, and can pull its centre too, which comes out at −3.03 eV, so neither is given as a value.", "Part of Y 4d lies far down, among the s bands, which pull its lower mark down to −8.8 eV, and can pull its centre too, which comes out at −2.89 eV, so neither is given as a value.", "Within 1.5 eV of the Fermi level the density of states, per eV and atom and averaged over about 0.1 eV, is highest (4.50) at the upper end of that range. Within 1.5 eV of the Fermi level it is lowest (0.028) at −0.60 eV.", "The remaining notes are on the crystal's structure and ground state.", "The magnetic order is undecided, since the lowest states are too close to rank with confidence."]}, "run_times": {"this_property": ["Our DFT code, r²SCAN single point with density of states (4 atoms, 10×10×10 k-mesh, 19×19×19 k-mesh for the density of states, spin-polarised): 37 s on 16 vCPUs (Intel Xeon)."]}}